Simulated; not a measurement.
{"formula": "La2SeS", "space_group": "R-3m", "property": "plasma frequency and Fermi velocity", "method": {"name": "r²SCAN+rVV10", "program": "The DFT code and BoltzTraP2 26.3.1", "known_error": "In our tests on 28 metals, its plasma frequencies missed the measured ones by 13% in the median and were mostly too high, most of all in the magnets Fe and FeSn, at 1.7 and 2.6 times the measured."}, "notes": ["BoltzTraP2 interpolated the bands from 213 irreducible k-points. The sums over the Fermi surface are at 300 K, without spin–orbit coupling. The plasma frequency is Drude's, unscreened. All electrons are taken to have one mean free path λ, which isn't calculated. Correlations that make electrons heavier are left out."], "values": {"plasma_frequency_eV": 3.88, "rms_fermi_velocity_1e5_m_per_s": 5.54, "resistivity_times_mean_free_path_1e-16_ohm_m2": 19.8, "lowest_plasma_frequency_eV": 2.86, "highest_plasma_frequency_eV": 4.3, "resistivity_times_mean_free_path_along_best_axis_1e-16_ohm_m2": 16.9, "resistivity_times_mean_free_path_along_worst_axis_1e-16_ohm_m2": 30.3}, "structure": {"cell": {"a": 4.212, "c": 20.83}, "sites": [["La", "6c", 0, 0, 0.2437], ["Se", "3a", 0, 0, 0], ["S", "3b", 0, 0, 0.5]], "relaxed_in": "r²SCAN+rVV10", "starting_structure": "a calculated one from the Alexandria database"}, "ground_state": {"method": "r²SCAN+rVV10", "program": "dft", "energy_above_hull_meV_per_atom": 0, "magnetic_order": "none"}, "notes_on_the_results": {"notes": ["The plasma frequency is 4.30 eV in the ab plane and 2.86 along c, with a root mean square of 3.88. On their own k-mesh, these sums have 0.50 states per eV and atom at the Fermi level.", "The resistivity times λ is 16.9 × 10⁻¹⁶ Ω m² in the ab plane and 30.3 along c, with a harmonic mean of 19.8."]}, "run_times": {"this_property": ["r²SCAN+rVV10 single point with band energies, 2 runs (4 atoms, 500 k-points): 10 s (bands at 98 k-points) and 14 s (bands at 213 k-points) on 4 vCPUs (AMD EPYC).", "r²SCAN+rVV10 single point with band energies (4 atoms, 500 k-points, bands at 320 k-points): 10 s on 16 vCPUs (AMD EPYC).", "BoltzTraP2, band interpolation and Boltzmann transport, 2 runs (4 atoms, 3 bands): 6 s (98 irreducible k-points) and 6 s (213 irreducible k-points) on 4 vCPUs (AMD EPYC).", "Together these used 5.1 vCPU-minutes."]}}